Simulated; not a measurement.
{"material": "NiAl₃ with Ag on 1 of 8 Ni sites", "family": "alloyed compounds of solder joints and wire bonds", "design": {"compound": "NiAl3", "pad_additive": "Ag", "pad_percent": 10, "solder_additive": "none", "solder_percent": 30}, "formula": "Ni7AgAl24", "started_from": "a structure of the plain compound from a list of calculated crystals, which a learned potential may have relaxed", "space_group_of_that_start": "Pnma", "method": "r²SCAN, at 0 K, with the cell and atoms relaxed and without spin–orbit coupling", "check_against_measurements": {"summary": "For plain compounds the change of volume passed its check against diffraction, where differences between two missed by 1.6 percentage points (root mean square, 106 crystals), or 2.1 for those of Fe and Co (19). So did an additive's effect on it in alloys without Fe or Co, missing by 0.8 in 10 series. The heat was compared with calorimetry on 52 crystals, and on 11 additions, whose effects it missed by 3.7 kJ for each mole of atoms, against a bar of 2.5, and the energy above rivals is unchecked.", "properties": {"change of volume": {"bar": "missed, with an error in an additive's effect of 1.01 percentage points in alloys with Fe or Co, the only ones that missed, against a bar of 1 and 1.7 for predicting no change", "least_change_taken_as_resolved": "2.2 percentage points"}, "heat of reaction": {"bar": "missed, with an error in a change of 11 kJ for each mole of atoms, against a bar of 8 and 27 for predicting no change", "least_change_taken_as_resolved": "11.1 kJ/mol of atoms"}}}, "warnings": "The compound is in the lowest of the ordered structures that were tried, which isn't always the one that is known, and it may form only when hot or under pressure. Most measured compounds of Cu, Ni, Fe and Co give out more heat than is calculated, so a positive heat needn't mean that one doesn't form. The rivals are the elements and a list of binary compounds, calculated in the same way, with no solid solutions or ternary compounds. Phonons aren't tested.", "volume_change_on_forming_from_the_solid_elements_percent": -0.56, "heat_of_formation_kJ_per_mole_of_atoms": -33.34, "energy_above_its_rivals_kJ_per_mole_of_atoms": 1.69, "rivals_lowest_mixture_by_shares_of_the_atoms": {"Al": 0.062, "AgAl": 0.062, "NiAl3": 0.875}, "largest_move_of_an_atom_on_relaxing_angstrom": 0.18, "largest_strain_of_the_cells_shape_percent": 0.6, "passes_the_test_of_stability": true, "test_of_stability": "On relaxing, no atom moves by over 0.6 Å and the cell's shape strains by at most 12%. The crystal also lies at most 5 kJ for each mole of atoms above its rivals, or, if the compound without additives already lies above its own rivals, at most 5 kJ more than that.", "volume_cubic_angstrom_per_atom": 14.692, "density_g_per_cm3": 4.119, "structure_before_relaxing": {"cell_angstrom": [[4.8276, -7.3773, 0.0], [4.8276, 7.3773, 0.0], [-4.8276, 0.0, 6.6355]], "symbols": ["Al", "Al", "Al", "Al", "Al", "Al", "Al", "Al", "Al", "Al", "Al", "Al", "Ag", "Ni", "Ni", "Ni", "Al", "Al", "Al", "Al", "Al", "Al", "Al", "Al", "Al", "Al", "Al", "Al", "Ni", "Ni", "Ni", "Ni"], "fractional_positions": [[0.58013, 0.58013, 0.99398], [0.12299, 0.31767, 0.83074], [0.31767, 0.12299, 0.83074], [0.23692, 0.54225, 0.66926], [0.76308, 0.95775, 0.33074], [0.68233, 0.37701, 0.16926], [0.95775, 0.76308, 0.33074], [0.87701, 0.18233, 0.16926], [0.04225, 0.73692, 0.66926], [0.16385, 0.16385, 0.49398], [0.41987, 0.91987, 0.00602], [0.83615, 0.33615, 0.50602], [0.91436, 0.91436, 0.1315], [0.96713, 0.96713, 0.6315], [0.08564, 0.58564, 0.8685], [0.03287, 0.53287, 0.3685], [0.08013, 0.08013, 0.99398], [0.62299, 0.81767, 0.83074], [0.81767, 0.62299, 0.83074], [0.73692, 0.04225, 0.66926], [0.26308, 0.45775, 0.33074], [0.18233, 0.87701, 0.16926], [0.45775, 0.26308, 0.33074], [0.37701, 0.68233, 0.16926], [0.54225, 0.23692, 0.66926], [0.66385, 0.66385, 0.49398], [0.91987, 0.41987, 0.00602], [0.33615, 0.83615, 0.50602], [0.41436, 0.41436, 0.1315], [0.46713, 0.46713, 0.6315], [0.58564, 0.08564, 0.8685], [0.53287, 0.03287, 0.3685]]}, "structure_after_relaxing": {"cell_angstrom": [[4.821, -7.3937, -0.0146], [4.821, 7.3937, -0.0146], [-4.8412, 0.0, 6.6093]], "symbols": ["Al", "Al", "Al", "Al", "Al", "Al", "Al", "Al", "Al", "Al", "Al", "Al", "Ag", "Ni", "Ni", "Ni", "Al", "Al", "Al", "Al", "Al", "Al", "Al", "Al", "Al", "Al", "Al", "Al", "Ni", "Ni", "Ni", "Ni"], "fractional_positions": [[0.56848, 0.56848, 0.98579], [0.12329, 0.32158, 0.83244], [0.32158, 0.12329, 0.83244], [0.23319, 0.5392, 0.66765], [0.76145, 0.96161, 0.34043], [0.68197, 0.37957, 0.17205], [0.96161, 0.76145, 0.34043], [0.8697, 0.18942, 0.16694], [0.04653, 0.74083, 0.6754], [0.171, 0.171, 0.51578], [0.42441, 0.91968, 0.00782], [0.836, 0.33735, 0.50516], [0.91329, 0.91329, 0.12353], [0.97071, 0.97071, 0.63137], [0.08852, 0.58648, 0.86925], [0.03293, 0.53355, 0.37189], [0.09489, 0.09489, 0.99174], [0.60293, 0.80917, 0.8075], [0.80917, 0.60293, 0.8075], [0.74083, 0.04653, 0.6754], [0.26239, 0.45776, 0.33241], [0.18942, 0.8697, 0.16694], [0.45776, 0.26239, 0.33241], [0.37957, 0.68197, 0.17205], [0.5392, 0.23319, 0.66765], [0.66521, 0.66521, 0.49237], [0.91968, 0.42441, 0.00782], [0.33735, 0.836, 0.50516], [0.41174, 0.41174, 0.13237], [0.46518, 0.46518, 0.62917], [0.58648, 0.08852, 0.86925], [0.53355, 0.03293, 0.37189]]}, "additives_sites": "One ordered arrangement, the lowest that the learned potential PET-MAD found on relaxing candidates. It also gave the starting volume.", "unused_percentage": "Where the design's additive is \"none\", nothing is added, and the percentage beside it has no effect.", "run_times": ["search of arrangements with the learned potential PET-MAD (32 atoms): 19 s on 16 vCPUs (AMD EPYC).", "r²SCAN relaxation of the cell, 2 runs (32 atoms): 511 to 803 s each on 16 vCPUs (Intel Xeon).", "r²SCAN bands in the DFT code (32 atoms): 157 s on 16 vCPUs (Intel Xeon)."]}